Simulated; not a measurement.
{"formula": "Sr2AgPtO6", "space_group": "P2_1/c", "property": "lattice thermal conductivity", "of": {"temperature_K": 300}, "method": {"name": "the phonons' Boltzmann equation with three-phonon, four-phonon and isotope scattering but none by electrons or spins, and wave-like tunnelling between branches, on forces from r²SCAN", "program": "The DFT code, phono3py 4.13 and FourPhonon 1.3, with our own scripts for the force constants", "known_error": "In our test on six metals, against the lattice's part in published calculations that have the electrons' scattering, three came within 15% and three were about 2 to 4 times too high, and four carbides and nitrides that we checked for their high values were 4 to 9 times too high."}, "notes": ["The crystal is taken as perfectly ordered, and any mixing of its elements on one kind of site, as in a solid solution, would usually lower the conductivity, and greatly if their masses differ widely.", "The conductivity is a mean over directions, for the perfect lattice as it is at 0 K, whether or not that survives to this temperature.", "The force constants were fitted to the forces in 70 randomly displaced supercells, without the long-range forces of Born charges, which need a gap.", "The forces are those of the ferromagnetic state that was calculated, at 0 K. Heat that the spins carry is left out, and so is their scattering of phonons. That scattering would lower the lattice's part, above all where the spins are disordered.", "In r²SCAN the crystal has no gap, or one of under 0.1 eV. Heat that electrons carry, which is most of a good metal's, is left out, and so is their scattering of phonons. In our test, InAs, InSb and black phosphorus, whose calculated gaps are under 0.1 eV, came within 13% of their measured conductivities. Cu, TiC and θ-TaN came within 15% of the lattice's part in published calculations that have that scattering, but W was 4 times as high. Al was about 2 to 3.5 times as high as published even without it. TiN, HfN, TaC and NbC, which were checked for their high values, were 4 to 9 times as high as published lattice parts.", "The strongest bonds set the cubic forces' share, which says little of a loosely held atom.", "The carriers' medians are weighted by the heat that each mode carries, and that of the free path needn't be the product of the other two. These medians follow whichever modes still carry the heat, so more scattering can raise them.", "Branches are counted from the lowest at each wavevector.", "The phonons' mesh has 315 wavevectors, and a listed mode's share of the heat is that of all its equivalent wavevectors together. The modes nearest Γ also stand for the longer waves that the mesh misses, so their shares, and those of the lowest frequencies, depend on the mesh.", "Tunnelling between branches is in the conductivity, and is left out of the shares of the heat and of the medians.", "The heat capacity and the diffusivity too are the vibrations' alone.", "The supercells' electrons are smeared by 0.2 eV, which weakens any anomaly that comes from the Fermi surface.", "Wavevectors q are in the reciprocal axes of the conventional cell.", "The values leave out spin–orbit coupling.", "The remaining notes are on the crystal's structure and ground state.", "Without a U, r²SCAN can turn an insulating oxide or halide with moments into a metal.", "The magnetic orders were compared without spin–orbit coupling, which is strong on Pt, and can change which is lowest.", "r²SCAN can give a metal moments that are too large, or that the real one lacks, and can choose the wrong order."], "caution": "Some of these results are doubtful; see the notes after them.", "values": {"conductivity_W_per_m_K": 2.5, "conductivity_by_axis_W_per_m_K": {"a": 2.2, "b": 2.3, "c": 2.6}, "principal_conductivities_W_per_m_K": [2.2, 2.3, 3.0], "isotopically_pure_conductivity_W_per_m_K": 2.5, "conductivity_in_100_nm_grains_W_per_m_K": 2.1, "conductivity_by_axis_within_one_100_nm_grain_W_per_m_K": {"a": 1.8, "b": 1.9, "c": 2.1}, "frequency_below_which_heat_is_carried_in_100_nm_grains_cm-1": {"50%": 59, "90%": 167}, "percent_of_heat_by_the_lowest_three_branches_in_100_nm_grains": 57, "lattice_thermal_diffusivity_mm2_per_s": 0.96, "isochoric_heat_capacity_MJ_per_m3_K": 2.61, "heat_carriers": {"median_free_path_nm": 15, "median_speed_km_per_s": 2.3, "median_lifetime_ps": 5.4, "percent_of_heat_capacity_that_carries_half_the_heat": 0.81}, "frequency_below_which_heat_is_carried_cm-1": {"50%": 52, "90%": 146}, "percent_of_heat_by_frequency_cm-1": {"0 to 50": 45, "50 to 100": 33, "100 to 150": 13, "150 to 200": 2, "200 to 250": 0, "250 to 300": 1, "300 to 350": 0, "350 to 400": 1, "over 400": 5}, "percent_of_heat_by_branch": {"1": 15, "2": 22, "3": 27, "4": 5, "5": 4, "6": 2, "7 to 60": 25}, "modes_that_carry_the_most_heat": [{"branch": 3, "at": "q = (0, 1/7, 1/5)", "equivalent_wavevectors": 4, "frequency_cm-1": 58, "speed_km_per_s": 4.7, "lifetime_ps": 12, "percent_of_heat": 3.8}, {"branch": 3, "at": "q = (0, 0, 1/5)", "equivalent_wavevectors": 2, "frequency_cm-1": 41, "speed_km_per_s": 4.8, "lifetime_ps": 18, "percent_of_heat": 3.5}, {"branch": 3, "at": "q = (1/9, 0, −1/45)", "equivalent_wavevectors": 2, "frequency_cm-1": 37, "speed_km_per_s": 4.9, "lifetime_ps": 18, "percent_of_heat": 3.4}, {"branch": 3, "at": "q = (1/9, 0, −2/9)", "equivalent_wavevectors": 2, "frequency_cm-1": 36, "speed_km_per_s": 4.5, "lifetime_ps": 18, "percent_of_heat": 3.0}, {"branch": 3, "at": "q = (0, 1/7, 0)", "equivalent_wavevectors": 2, "frequency_cm-1": 36, "speed_km_per_s": 4.2, "lifetime_ps": 16, "percent_of_heat": 2.7}, {"branch": 2, "at": "q = (0, 1/7, 0)", "equivalent_wavevectors": 2, "frequency_cm-1": 23, "speed_km_per_s": 2.8, "lifetime_ps": 34, "percent_of_heat": 2.5}, {"branch": 3, "at": "q = (1/9, 1/7, −1/45)", "equivalent_wavevectors": 4, "frequency_cm-1": 51, "speed_km_per_s": 4.6, "lifetime_ps": 8.1, "percent_of_heat": 2.5}, {"branch": 3, "at": "q = (1/9, 1/7, −2/9)", "equivalent_wavevectors": 4, "frequency_cm-1": 52, "speed_km_per_s": 4.5, "lifetime_ps": 7.2, "percent_of_heat": 2.2}], "heat_capacity_weighted_anharmonic_linewidth_percent_of_frequency": 4.3, "cubic_forces_at_classical_thermal_displacements_percent_of_harmonic": 20, "four_phonon_percent_of_heat_carrying_phonons_scattering": 9, "tunnelling_percent_of_conductivity": 16}, "structure": {"cell": {"a": 5.681, "b": 5.89, "c": 9.822, "beta": 125.38}, "sites": [["Ag", "2a", 0, 0, 0], ["Sr", "4e", 0.2376, 0.0562, 0.7508], ["Pt", "2d", 0.5, 0, 0.5], ["O", "4e", 0.1758, 0.1866, 0.4562], ["O", "4e", 0.2689, 0.7206, 0.4512], ["O", "4e", 0.3544, 0.0289, 0.2644]], "relaxed_in": "r²SCAN", "starting_structure": "a calculated one from the Alexandria database"}, "ground_state": {"method": "r²SCAN", "program": "dft", "energy_above_hull_meV_per_atom": 80, "magnetic_order": "ferromagnetic"}, "notes_on_the_results": {"notes": ["The direction of the lowest principal value lies 9° from a.", "The conductivity would be 8% higher without four-phonon scattering, and unchanged in the relaxation-time approximation.", "Our own correction for the longest sound waves, which phono3py's mesh samples poorly, gives 13% of the conductivity.", "The grains' walls are taken to scatter every phonon. The conductivity in grains includes 0.41 W/(m K) of tunnelling, which was calculated again with the walls' scattering added to the modes' widths. The values by axis within one grain include tunnelling.", "Tunnelling isn't calculated again for the mean values without four-phonon scattering and with one isotope of each element, but is held at 0.41 W/(m K).", "By the fitted force constants, the lowest optical mode at Γ is 76 cm⁻¹, with 42% of its kinetic energy on Pt, 39% on Sr and 16% on O; and the lowest mode of the waves that double the cell, at q = (0, 0, 1/2), is 50 cm⁻¹, moving the atoms mostly along a, with 33% of its kinetic energy on Pt, 32% on Sr, 18% on Ag and 17% on O. A mode can be low because its atoms are heavy, so these shares needn't show which atom is held most loosely.", "At 300 K its phonons are strongly damped. Heat then also shifts their frequencies, which is left out, and can change the value by a third or more.", "A separate calculation of its harmonic spectrum, by frozen waves, found no imaginary mode at its own wavevectors."]}, "run_times": {"this_property": ["Drawing of randomly displaced supercells: 2 s on 4 vCPUs (AMD EPYC).", "r²SCAN single point, 74 runs (spin-polarised): from 30 s (60 atoms, 3×3×3 k-mesh) to 6.0 min (100 atoms, 36 k-points) on 16 vCPUs, summing to 3.2 h.", "phono3py and FourPhonon, phonon Boltzmann transport with three-phonon scattering and randomly sampled four-phonon processes, after a fit of force constants to given forces (20 atoms, 315 three-phonon q-points): 5.2 min on 16 vCPUs (Intel Xeon).", "Together these used 52 vCPU-hours."]}}